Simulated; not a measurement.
{"formula": "Be2V2O7", "space_group": "C2/c", "property": "spin–orbit splittings at the band edges", "method": {"name": "r²SCAN with spin–orbit coupling", "program": "dft", "known_error": "In our tests on 11 semiconductors with no atom heavier than tellurium, r²SCAN's split-off energies were typically 5% under the measured ones (in Carrier and Wei, arXiv:cond-mat/0403409), while its gaps are usually too narrow, and its spin splittings have had only one test against measurement (Sakano et al., arXiv:1205.3005)."}, "notes": ["The bands, and so the gap, were made self-consistent with spin–orbit coupling, with no atom moved.", "The crystal has an inversion, which with time reversal keeps every level twofold, so no band's spins are split.", "Coordinates of k are in the reciprocal axes of the conventional cell.", "The remaining notes are on the crystal's structure and ground state.", "In our tests on thirteen oxides of pentavalent V, the gap in r²SCAN was from 13% narrower than the measured one to 30% wider, and more often wider."], "caution": "The crystal's structure or ground state is in some doubt; see the notes after the results.", "values": {"r²SCAN_gap_without_the_coupling_eV": 3.21, "r²SCAN_gap_with_the_coupling_eV": 3.21, "valence_top_at": "near k = (0.24, 0.02, −0.42)", "conduction_bottom_at": "Γ", "valence_spin_splitting_meV": 0, "valence_spin_splitting_coefficient_α_eV_Å": 0, "conduction_spin_splitting_meV": 0, "conduction_spin_splitting_coefficient_α_eV_Å": 0}, "structure": {"cell": {"a": 7.275, "b": 7.766, "c": 9.525, "beta": 109.8}, "sites": [["Be", "8f", 0.143, 0.1431, 0.4413], ["V", "8f", 0.2268, 0.2101, 0.7893], ["O", "4e", 0, 0.681, 0.25], ["O", "8f", 0.0869, 0.1739, 0.1004], ["O", "8f", 0.2082, 0.0238, 0.8701], ["O", "8f", 0.2377, 0.3163, 0.3819]], "relaxed_in": "r²SCAN", "starting_structure": "a guess, made by putting other elements into another crystal's structure, and relaxing or resizing it with learned potentials"}, "ground_state": {"method": "r²SCAN", "program": "dft", "energy_above_hull_meV_per_atom": 39, "magnetic_order": "none"}, "notes_on_the_results": {"notes": ["Without the coupling, neither edge is a threefold level that lies clear of the other bands, so no split-off energy is given.", "The remaining notes are on the crystal's structure and ground state.", "Learned potentials relaxed some other structures of this formula and put them higher, and DFT didn't calculate them, so one may still be lower."]}, "run_times": {"this_property": ["r²SCAN+SOC single point with band energies (22 atoms, 45 k-points, with a search for the band edges over many further k-points): 9 s on 16 vCPUs (AMD EPYC)."]}}